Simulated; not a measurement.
{"formula": "Ba4Sr3Au", "space_group": "P4/mmm", "property": "orbital make-up of the electronic states", "method": {"name": "r²SCAN, with Löwdin's projections of the states", "program": "our DFT code", "known_error": "In our tests on 61 crystals, our DFT code and VASP agreed within 0.05 eV on a centre and 1 point on a share nine times in ten, but another choice of orbitals often changes a share by 10 to 60% of itself, and typically moves a centre by 0.1 eV, or by 0.3 for an early metal's d and 0.7 for a metal's p."}, "notes": ["Our DFT code projects the states on free atoms' orbitals, made orthogonal by Löwdin's method, and our own script averages over energy, so counts and shares are approximate.", "The values leave out spin–orbit coupling.", "The remaining notes are on the crystal's structure and ground state.", "r²SCAN can give a metal moments that are too large, or that the real one lacks, and can choose the wrong order."], "caution": "Some of these results are doubtful; see the notes after them.", "values": {"filled_shells": null, "shares_at_the_fermi_level_percent": null}, "structure": {"cell": {"a": 4.15, "c": 24.647}, "sites": [["Ba", "2g", 0, 0, 0.1403], ["Ba", "2g", 0, 0, 0.4245], ["Sr", "1c", 0.5, 0.5, 0], ["Sr", "2h", 0.5, 0.5, 0.2795], ["Au", "1d", 0.5, 0.5, 0.5]], "relaxed_in": "r²SCAN", "starting_structure": "a calculated one from the Alexandria database"}, "ground_state": {"method": "r²SCAN", "program": "our DFT code", "energy_above_hull_meV_per_atom": 36, "magnetic_order": "ferromagnetic", "kind_of_order_is_decided_in_this_method": false}, "notes_on_the_results": {"notes": ["A run for this analysis departs from the ground state's: a moment differs by 0.58 μB. So one of the two isn't converged, or they are in different states. For that reason its figures, which follow, don't count as the crystal's values. Filled states per atom, of the shells that this analysis covers, with their centre, and in brackets their mean energies around the 10% and the 90% mark: Ba 5p, 6.0 electrons at −14.59 eV (−14.86 to −14.23); Au 5d, 9.9 electrons at −4.40 eV (−4.60 to −4.20). Energies are from the Fermi level, and states are counted down to −12 eV, or −17 for Ba 5p. A shell may have gaps between its marks, and a little weight in a distant band can pull either one far out.", "A run for this analysis departs from the ground state's: a moment differs by 0.58 μB. So one of the two isn't converged, or they are in different states. For that reason its figures, which follow, don't count as the crystal's values. States at the Fermi level, per eV and per atom of each element: Ba 5d 0.796, Sr 4d 0.643 and Au 5d 0.042. So the states there are 51% Ba 5d, 31% Sr 4d, 1% Au 5d and 18% in other orbitals. The d shells of Ba and Sr are wide enough to take in part of their neighbours' states, so their shares can be too high. All the states, of both spins, per eV and atom: 0.784 at the Fermi level. Below it they average 1.128 over 0.3 eV and 0.824 over 1.5 eV, and above it 1.501 and 1.608. Averaged over about 0.1 eV, the curve that gives those means has 1.235 at its own Fermi level, so the figures at the Fermi level depend much on how the states are smeared and sampled. Within 1.5 eV of the Fermi level, and averaged over about 0.1 eV, that density is highest (1.89) at +1.45 eV. It is lowest (0.40) at the lower end of that range.", "The remaining notes are on the crystal's structure and ground state.", "The magnetic order is undecided, since a rougher run with opposed spins, which are slight within the atomic spheres, ended near or below parallel spins and wasn't followed up."]}, "run_times": {"this_property": ["Our DFT code, r²SCAN single point with density of states, 8 runs (8 atoms, 768-point k-mesh for the density of states, spin-polarised): from 1.8 min (243 k-points) to 3.4 min (507 k-points) on 16 vCPUs (AMD EPYC), summing to 20 min.", "Of these, the runs added for the analysis of the shells (methods run: r²SCAN) used 2.8 vCPU-hours.", "Of these, the runs added for the analysis of the Fermi level (methods run: r²SCAN) used 2.6 vCPU-hours.", "A calculation may also rest on runs that weren't added for it."]}}